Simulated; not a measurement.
{"series": "Wet etching by HF, with 3 further water molecules: M(OH)₂(H₂O)–AsH₂", "what_changes": "the element M", "about": "These values are gathered from the members' own records, and the series may have further members that aren't given here. A pair of members is compared in the methods that have both. The methods disagree on it if two put it in opposite orders, each by more than any stated margin, and it's otherwise too close to tell if one is within that margin. Signs are counted likewise. A percentage is null where the mean size is within the margin. Agreement between methods doesn't show that they're right.", "quantities": [{"quantity": "the free-energy barrier at 25 °C, in kJ/mol, as the largest rise from the separate reactants, their complex or an intermediate", "methods_and_checks": ["Each cluster is a free molecule, whose name gives the bond that breaks after a dash, or as atoms 1 and 2 of its SMILES, and one step's rate isn't a film's etch rate. The functionals' values are def2-TZVPD single points by PySCF 2.15.1, in SMD water unless another continuum is named, on B3LYP-D4's structures, which a learned potential proposed, and with B3LYP-D4's vibrations. Any CCSD(T) is Psi4 1.11's DLPNO, with MP2's correction to the basis limit and ωB97M-V's solvation. The separate reactants are the cluster alone, and the etchant with its waters, each at 1 mol/L but for water, which is pure. Every method's barrier is along the path whose top is the lowest found by ωB97M-V, though it may start from a minimum beside that path, and every method's highest free energy is on that same path, which needn't be the lowest by the other methods. These calculations missed their check against measurements. ωB97M-V's barriers are 13 kJ/mol (17%) off on average for molecules in water, and order 49 of 53 clearly different pairs rightly, but its differences are about as far off as the measured ones are large. Against films' etch rates it's 27 kJ/mol (30%) off for Si, Ge and their compounds, and 44 (54%) too low for metals' oxides. It orders only 24 of 35 clear pairs of films rightly, and wrongly makes nitride faster than silica in dilute HF, and Ge slower than Si in H₂O₂.", "A metal starts with at most four neighbours here, fewer than it has in many solids, and so may react far more easily than its film. Its levels include its uptake of water, which is taken to be fast, so they aren't like for like with a nonmetal's. It can take up only the case's own few waters, which it shares with any second metal, so it may still have too few."], "members": [{"member": "Al(OH)₂(H₂O)–AsH₂", "note": "Binding first.", "ωB97M-V": 52.7, "PBE0-D3(BJ)": 44.0, "r²SCAN-D4": 40.1, "LC-ωPBE-D3(BJ)": 44.4, "ωB97M-V in C-PCM": 57.3}, {"member": "Ga(OH)₂(H₂O)–AsH₂", "note": "Binding first.", "ωB97M-V": 80.5, "PBE0-D3(BJ)": 70.8, "r²SCAN-D4": 67.6, "LC-ωPBE-D3(BJ)": 66.5, "CCSD(T)": 86.6, "ωB97M-V in C-PCM": 93.5}, {"member": "In(OH)₂(H₂O)–AsH₂", "note": "Binding first.", "ωB97M-V": 97.7, "PBE0-D3(BJ)": 95.6, "r²SCAN-D4": 87.4, "LC-ωPBE-D3(BJ)": 81.4, "CCSD(T)": 106.0, "ωB97M-V in C-PCM": 103.7}], "agreement": {"margin": 4.0, "all methods": {"on_each_member's_sign": {"agree": 3, "disagree": 0}, "on_each_pair's_order": {"agree": 3, "disagree": 0}}, "PBE0-D3(BJ) against ωB97M-V": {"on_each_member's_sign": {"agree": 3, "disagree": 0}, "on_each_pair's_order": {"agree": 3, "disagree": 0}, "mean_difference": -6.83, "mean_absolute_difference_as_percent_of_the_mean_size": 8.9, "mean_absolute_difference_in_changes_between_members_as_percent_of_their_mean_size": 16.9}, "r²SCAN-D4 against ωB97M-V": {"on_each_member's_sign": {"agree": 3, "disagree": 0}, "on_each_pair's_order": {"agree": 3, "disagree": 0}, "mean_difference": -11.9, "mean_absolute_difference_as_percent_of_the_mean_size": 15.5, "mean_absolute_difference_in_changes_between_members_as_percent_of_their_mean_size": 5.8}, "LC-ωPBE-D3(BJ) against ωB97M-V": {"on_each_member's_sign": {"agree": 3, "disagree": 0}, "on_each_pair's_order": {"agree": 3, "disagree": 0}, "mean_difference": -12.9, "mean_absolute_difference_as_percent_of_the_mean_size": 16.7, "mean_absolute_difference_in_changes_between_members_as_percent_of_their_mean_size": 17.8}, "ωB97M-V in C-PCM against ωB97M-V": {"on_each_member's_sign": {"agree": 3, "disagree": 0}, "on_each_pair's_order": {"agree": 3, "disagree": 0}, "mean_difference": 7.87, "mean_absolute_difference_as_percent_of_the_mean_size": 10.2, "mean_absolute_difference_in_changes_between_members_as_percent_of_their_mean_size": 18.7}, "CCSD(T) against ωB97M-V": {"on_each_member's_sign": {"agree": 2, "disagree": 0}, "on_each_pair's_order": {"agree": 1, "disagree": 0}, "mean_difference": 7.2, "mean_absolute_difference_as_percent_of_the_mean_size": 8.1, "mean_absolute_difference_in_changes_between_members_as_percent_of_their_mean_size": 12.8}}}, {"quantity": "the path's highest free energy above the separate reactants at 25 °C, in kJ/mol", "methods_and_checks": ["Each cluster is a free molecule, whose name gives the bond that breaks after a dash, or as atoms 1 and 2 of its SMILES, and one step's rate isn't a film's etch rate. The functionals' values are def2-TZVPD single points by PySCF 2.15.1, in SMD water unless another continuum is named, on B3LYP-D4's structures, which a learned potential proposed, and with B3LYP-D4's vibrations. Any CCSD(T) is Psi4 1.11's DLPNO, with MP2's correction to the basis limit and ωB97M-V's solvation. The separate reactants are the cluster alone, and the etchant with its waters, each at 1 mol/L but for water, which is pure. Every method's barrier is along the path whose top is the lowest found by ωB97M-V, though it may start from a minimum beside that path, and every method's highest free energy is on that same path, which needn't be the lowest by the other methods. These calculations missed their check against measurements. ωB97M-V's barriers are 13 kJ/mol (17%) off on average for molecules in water, and order 49 of 53 clearly different pairs rightly, but its differences are about as far off as the measured ones are large. Against films' etch rates it's 27 kJ/mol (30%) off for Si, Ge and their compounds, and 44 (54%) too low for metals' oxides. It orders only 24 of 35 clear pairs of films rightly, and wrongly makes nitride faster than silica in dilute HF, and Ge slower than Si in H₂O₂.", "A metal starts with at most four neighbours here, fewer than it has in many solids, and so may react far more easily than its film. Its levels include its uptake of water, which is taken to be fast, so they aren't like for like with a nonmetal's. It can take up only the case's own few waters, which it shares with any second metal, so it may still have too few."], "members": [{"member": "Al(OH)₂(H₂O)–AsH₂", "ωB97M-V": 18.1, "PBE0-D3(BJ)": 14.9, "r²SCAN-D4": 7.7, "LC-ωPBE-D3(BJ)": 18.2, "ωB97M-V in C-PCM": 5.5}, {"member": "Ga(OH)₂(H₂O)–AsH₂", "ωB97M-V": 53.2, "PBE0-D3(BJ)": 37.9, "r²SCAN-D4": 33.6, "LC-ωPBE-D3(BJ)": 38.9, "CCSD(T)": 65.1, "ωB97M-V in C-PCM": 55.0}, {"member": "In(OH)₂(H₂O)–AsH₂", "ωB97M-V": 64.1, "PBE0-D3(BJ)": 57.3, "r²SCAN-D4": 46.2, "LC-ωPBE-D3(BJ)": 49.9, "CCSD(T)": 77.0, "ωB97M-V in C-PCM": 64.3}], "agreement": {"margin": 4.0, "all methods": {"on_each_member's_sign": {"agree": 3, "disagree": 0}, "on_each_pair's_order": {"agree": 3, "disagree": 0}}, "PBE0-D3(BJ) against ωB97M-V": {"on_each_member's_sign": {"agree": 3, "disagree": 0}, "on_each_pair's_order": {"agree": 3, "disagree": 0}, "mean_difference": -8.43, "mean_absolute_difference_as_percent_of_the_mean_size": 18.7, "mean_absolute_difference_in_changes_between_members_as_percent_of_their_mean_size": 26.3}, "r²SCAN-D4 against ωB97M-V": {"on_each_member's_sign": {"agree": 3, "disagree": 0}, "on_each_pair's_order": {"agree": 3, "disagree": 0}, "mean_difference": -16.0, "mean_absolute_difference_as_percent_of_the_mean_size": 35.4, "mean_absolute_difference_in_changes_between_members_as_percent_of_their_mean_size": 20.0}, "LC-ωPBE-D3(BJ) against ωB97M-V": {"on_each_member's_sign": {"agree": 3, "disagree": 0}, "on_each_pair's_order": {"agree": 3, "disagree": 0}, "mean_difference": -9.47, "mean_absolute_difference_as_percent_of_the_mean_size": 21.1, "mean_absolute_difference_in_changes_between_members_as_percent_of_their_mean_size": 31.3}, "ωB97M-V in C-PCM against ωB97M-V": {"on_each_member's_sign": {"agree": 3, "disagree": 0}, "on_each_pair's_order": {"agree": 3, "disagree": 0}, "mean_difference": -3.53, "mean_absolute_difference_as_percent_of_the_mean_size": 10.8, "mean_absolute_difference_in_changes_between_members_as_percent_of_their_mean_size": 31.3}, "CCSD(T) against ωB97M-V": {"on_each_member's_sign": {"agree": 2, "disagree": 0}, "on_each_pair's_order": {"agree": 1, "disagree": 0}, "mean_difference": 12.4, "mean_absolute_difference_as_percent_of_the_mean_size": 21.1, "mean_absolute_difference_in_changes_between_members_as_percent_of_their_mean_size": 9.2}}}, {"quantity": "the free energy of the whole reaction with the neutral reagent, between separate molecules with no explicit water at 25 °C, in kJ/mol", "methods_and_checks": ["Each cluster is a free molecule, whose name gives the bond that breaks after a dash, or as atoms 1 and 2 of its SMILES, and one step's rate isn't a film's etch rate. The functionals' values are def2-TZVPD single points by PySCF 2.15.1, in SMD water unless another continuum is named, on B3LYP-D4's structures, which a learned potential proposed, and with B3LYP-D4's vibrations. Any CCSD(T) is Psi4 1.11's DLPNO, with MP2's correction to the basis limit and ωB97M-V's solvation. The separate reactants are the cluster alone, and the etchant with its waters, each at 1 mol/L but for water, which is pure.", "Against eight measured equilibria, ωB97M-V's net reactions are 28 kJ/mol (109%) too favourable for the four in which HF replaces a borate's OH, and 6 (47%) off on average for the rest.", "Against the NBS tables (Wagman et al., J. Phys. Chem. Ref. Data 11, Suppl. 2, 1982), ωB97M-V in SMD hydrates a lone HF 14 kJ/mol (43%) too weakly, and a water 4 kJ/mol (16%) too strongly, which by itself makes the side with HF too high."], "members": [{"member": "Al(OH)₂(H₂O)–AsH₂", "ωB97M-V": -142.4, "PBE0-D3(BJ)": -128.6, "r²SCAN-D4": -143.4, "LC-ωPBE-D3(BJ)": -134.8, "CCSD(T)": -141.9, "ωB97M-V in C-PCM": -138.8}, {"member": "Ga(OH)₂(H₂O)–AsH₂", "ωB97M-V": -44.9, "PBE0-D3(BJ)": -34.4, "r²SCAN-D4": -46.0, "LC-ωPBE-D3(BJ)": -45.8, "CCSD(T)": -40.4, "ωB97M-V in C-PCM": -43.2}, {"member": "In(OH)₂(H₂O)–AsH₂", "ωB97M-V": -2.2, "PBE0-D3(BJ)": 9.6, "r²SCAN-D4": -1.9, "LC-ωPBE-D3(BJ)": -8.7, "CCSD(T)": 0.4, "ωB97M-V in C-PCM": 1.5}], "agreement": {"margin": 4.0, "all methods": {"on_each_member's_sign": {"agree": 2, "disagree": 1}, "on_each_pair's_order": {"agree": 3, "disagree": 0}}, "PBE0-D3(BJ) against ωB97M-V": {"on_each_member's_sign": {"agree": 2, "disagree": 0, "too_close_to_tell": 1}, "on_each_pair's_order": {"agree": 3, "disagree": 0}, "mean_difference": 12.0, "mean_absolute_difference_as_percent_of_the_mean_size": 19.1, "mean_absolute_difference_in_changes_between_members_as_percent_of_their_mean_size": 2.4}, "r²SCAN-D4 against ωB97M-V": {"on_each_member's_sign": {"agree": 2, "disagree": 0, "too_close_to_tell": 1}, "on_each_pair's_order": {"agree": 3, "disagree": 0}, "mean_difference": -0.6, "mean_absolute_difference_as_percent_of_the_mean_size": 1.3, "mean_absolute_difference_in_changes_between_members_as_percent_of_their_mean_size": 1.0}, "LC-ωPBE-D3(BJ) against ωB97M-V": {"on_each_member's_sign": {"agree": 2, "disagree": 0, "too_close_to_tell": 1}, "on_each_pair's_order": {"agree": 3, "disagree": 0}, "mean_difference": 0.0667, "mean_absolute_difference_as_percent_of_the_mean_size": 7.9, "mean_absolute_difference_in_changes_between_members_as_percent_of_their_mean_size": 10.1}, "CCSD(T) against ωB97M-V": {"on_each_member's_sign": {"agree": 2, "disagree": 0, "too_close_to_tell": 1}, "on_each_pair's_order": {"agree": 3, "disagree": 0}, "mean_difference": 2.53, "mean_absolute_difference_as_percent_of_the_mean_size": 4.0, "mean_absolute_difference_in_changes_between_members_as_percent_of_their_mean_size": 2.9}, "ωB97M-V in C-PCM against ωB97M-V": {"on_each_member's_sign": {"agree": 2, "disagree": 0, "too_close_to_tell": 1}, "on_each_pair's_order": {"agree": 3, "disagree": 0}, "mean_difference": 3.0, "mean_absolute_difference_as_percent_of_the_mean_size": 4.7, "mean_absolute_difference_in_changes_between_members_as_percent_of_their_mean_size": 1.4}}}]}